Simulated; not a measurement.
{"formula": "Mg14ZnSb", "space_group": "P-6m2", "property": "plasma frequency and Fermi velocity", "method": {"name": "r²SCAN", "program": "The DFT code and BoltzTraP2 26.3.1", "known_error": "In our tests on 28 metals, its plasma frequencies missed the measured ones by 13% in the median and were mostly too high, most of all in the magnets Fe and FeSn, at 1.7 and 2.6 times the measured."}, "notes": ["BoltzTraP2 interpolated the bands from 2366 irreducible k-points. The sums over the Fermi surface are at 300 K, without spin–orbit coupling. The plasma frequency is Drude's, unscreened. All electrons are taken to have one mean free path λ, which isn't calculated. Correlations that make electrons heavier are left out."], "caution": "The crystal's structure or ground state is in some doubt; see the notes after the results.", "values": {"plasma_frequency_eV": 4.62, "rms_fermi_velocity_1e5_m_per_s": 7.13, "resistivity_times_mean_free_path_1e-16_ohm_m2": 17.3, "lowest_plasma_frequency_eV": 4.26, "highest_plasma_frequency_eV": 5.28, "resistivity_times_mean_free_path_along_best_axis_1e-16_ohm_m2": 14.2, "resistivity_times_mean_free_path_along_worst_axis_1e-16_ohm_m2": 19.5}, "structure": {"cell": {"a": 6.289, "c": 10.243}, "sites": [["Mg", "2g", 0, 0, 0.2507], ["Mg", "3j", 0.8344, 0.1656, 0], ["Mg", "3k", 0.8334, 0.1666, 0.5], ["Mg", "6n", 0.4995, 0.5005, 0.2435], ["Zn", "1c", "1/3", "2/3", 0], ["Sb", "1d", "1/3", "2/3", 0.5]], "relaxed_in": "r²SCAN", "starting_structure": "a calculated one from the Alexandria database"}, "ground_state": {"method": "r²SCAN", "program": "dft", "energy_above_hull_meV_per_atom": 68, "magnetic_order": "none"}, "notes_on_the_results": {"notes": ["The plasma frequency is 4.26 eV in the ab plane and 5.28 along c, with a root mean square of 4.62. On their own k-mesh, these sums have 0.35 states per eV and atom at the Fermi level.", "The resistivity times λ is 19.5 × 10⁻¹⁶ Ω m² in the ab plane and 14.2 along c, with a harmonic mean of 17.3.", "The remaining notes are on the crystal's structure and ground state.", "Learned potentials relaxed some other structures of this formula and put them higher, and DFT didn't calculate them, so one may still be lower."]}, "run_times": {"this_property": ["r²SCAN single point with band energies, 12 runs (16 atoms, 196 k-points): from 10 s (bands at 30 k-points) to 2.0 min (bands at 1,183 k-points) on 16 vCPUs, summing to 9.4 min.", "BoltzTraP2, band interpolation and Boltzmann transport, 6 runs (16 atoms): from 6 s (9 bands, 30 irreducible k-points) to 55 s (11 bands, 2,366 irreducible k-points) on 4 vCPUs (AMD EPYC), summing to 1.8 min.", "Together these used 2.6 vCPU-hours."]}}